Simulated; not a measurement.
{"formula": "FeHfF6", "space_group": "Immm", "property": "electronic permittivity and Born charges", "method": {"name": "HSE06 perturbation theory, with the ions held, on the structure from r²SCAN+U (U = 2.5 eV on Fe), in its magnetic order and averaged over that order's domains", "program": "dft", "known_error": "In our tests of HSE06 on 15 magnetic insulators, beside four in which it gave no value or didn't finish, the electronic permittivity was typically 6% from the measured one, and no crystal's mean error was much over 10%, except in two compounds of Eu, whose values were 20 and 51% too high."}, "notes": ["The indices and the reflectance, at normal incidence, hold well below the gap and above the vibrations, and the polarisability is by Clausius and Mossotti's relation. A single permittivity is a mean over directions, and the single index and the reflectance follow from the mean electronic permittivity. The principal indices are listed lowest first, and the birefringence is their spread.", "Tensors have x along a and y in the plane of a and b, and a Born tensor is that of the atom at its site's listed position, with a row for each direction of the field. An element's sites are numbered in the structure's order.", "The structure's stability wasn't tested in HSE06.", "The values leave out spin–orbit coupling.", "The remaining notes are on the crystal's structure and ground state.", "In our tests on five chlorides and bromides, the gap in r²SCAN with a U was up to 1.5 eV too narrow. We have tested no fluoride, whose gap may be several eV too narrow.", "r²SCAN+U can choose the wrong magnetic order, or give one to a crystal that really has none.", "With a U, an order of the d orbitals can distort a crystal far more than it really does."], "structure": {"cell": {"a": 5.663, "b": 5.811, "c": 8.168}, "sites": [["Fe", "2a", 0, 0, 0], ["Hf", "2c", 0.5, 0.5, 0], ["F", "4i", 0, 0, 0.2558], ["F", "8n", 0.2501, 0.2562, 0]], "relaxed_in": "r²SCAN+U (U = 2.5 eV on Fe)", "starting_structure": "a calculated one from the Materials Cloud three-dimensional crystals database, as copied in the data set Massive Atomic Diversity"}, "values": {"electronic_permittivity": 2.01, "refractive_index": 1.42, "principal_refractive_indices": [1.413, 1.418, 1.42], "birefringence": 0.007, "reflectance_below_the_gap": 0.03, "electronic_polarisability_Å3_per_formula_unit": 8.07, "electronic_permittivity_tensor": [[2.01, 0, 0], [0, 2.0, 0], [0, 0, 2.02]], "born_charges_e": [{"site": "Fe", "mean": 2.51, "tensor": [[2.54, 0, 0], [0, 2.59, 0], [0, 0, 2.4]]}, {"site": "Hf", "mean": 4.64, "tensor": [[4.66, 0, 0], [0, 4.6, 0], [0, 0, 4.66]]}, {"site": "F1", "mean": -1.19, "tensor": [[-0.6, 0, 0], [0, -0.64, 0], [0, 0, -2.31]]}, {"site": "F2", "mean": -1.2, "tensor": [[-1.5, -0.87, 0], [-0.84, -1.48, 0], [0, 0, -0.61]]}]}, "ground_state": {"method": "r²SCAN+U", "program": "dft", "energy_above_hull_meV_per_atom": 17, "magnetic_order": "antiferromagnetic"}, "notes_on_the_results": {"notes": ["The remaining notes are on the crystal's structure and ground state.", "The crystal's relaxation began in space group Fm-3m with 8 atoms in the primitive cell, and didn't keep that symmetry."]}, "run_times": {"this_property": ["HSE06 single point (16 atoms, 15 k-points, spin-polarised): 3.4 min on 16 vCPUs (Intel Xeon).", "HSE06 DFPT permittivity and Born charges with their ground state (16 atoms, 15 k-points, spin-polarised): 10 min on 16 vCPUs (Intel Xeon).", "Together these used 3.6 vCPU-hours."]}}